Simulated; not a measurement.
{"formula": "TaCrPd6", "space_group": "P4/mmm", "property": "magnetic ground state among collinear orders", "method": {"name": "r²SCAN", "program": "dft", "known_error": "On metals of V to Ni other than oxides and halides in our tests, it told rightly whether a magnet has a net moment or is an antiferromagnet in 82 of 96, made strong magnets' net moments 14% too large on average, and gave moments to 13 of 22 that have no magnetic order. Its competing phases and elements may have used any of our builds. Put on one zero, their energies agreed within 0.13 meV per atom in nine of ten, but about one magnetic run in fifty ended in another state."}, "notes": ["The moments are spins alone, and a site's is that within a sphere whose radius is about 0.4 of its atom's shortest bond.", "A label such as Pd2 counts that element's sites, in the structure's order.", "The values with spin–orbit coupling rest on a further run, with no atom moved and the spins started along c. All the others leave it out.", "Plain r²SCAN's moments in the antiferromagnetic metals that we tested were about right where the measured ones are large, but 1 to 2 μB too high where those are about 2 μB or less. Plain r²SCAN also gives moments, small or large, to many metals that have no magnetic order."], "caution": "Some of these results are doubtful; see the notes after them.", "values": {"magnetic_order": "antiferromagnetic", "kind_of_order_is_decided_in_this_method": true, "net_moment_μB_per_formula_unit": 0.0, "site_moments_μB": {"Cr": [3.55, -3.55], "Pd2": [0.05, -0.05]}, "with_spin_orbit": {"sizes_of_spin_moments_μB": {"Cr": 3.55}}, "without_it_on_the_same_k_points": {"sizes_of_spin_moments_μB": {"Cr": 3.55}}, "list_of_orders": [{"order": "spins opposed in all of the Cr–Cr pairs at 3.93 Å and all at 7.81 Å", "energy_meV_per_magnetic_atom": -5.7}, {"order": "the ground state's order (spins opposed in none of the Cr–Cr pairs at 3.93 Å and all at 7.81 Å)", "energy_meV_per_magnetic_atom": -5.7}, {"order": "spins opposed in none of the Cr–Cr pairs at 3.93 Å and half at 7.81 Å", "energy_meV_per_magnetic_atom": -3.1}, {"order": "parallel spins", "energy_meV_per_magnetic_atom": 0}]}, "structure": {"cell": {"a": 3.924, "c": 7.824}, "sites": [["Ta", "1a", 0, 0, 0], ["Cr", "1b", 0, 0, 0.5], ["Pd", "1c", 0.5, 0.5, 0], ["Pd", "1d", 0.5, 0.5, 0.5], ["Pd", "4i", 0, 0.5, 0.2437]], "relaxed_in": "r²SCAN", "starting_structure": "a calculated one from the Alexandria database"}, "ground_state": {"method": "r²SCAN", "program": "dft", "energy_above_hull_meV_per_atom": 0}, "notes_on_the_results": {"notes": ["By their coarse meshes of k-points, the list's energies can be several meV off.", "Spins are parallel out to 5.55 Å, and opposed in all of the Cr–Cr pairs at 7.82 Å and in none at 7.85 Å. The spins form alternating (001) layers, 7.8 Å apart.", "This is the lowest state found from eight collinear starts. The list's distances and energies, per Cr, are from rougher runs with fewer k-points, on the structure relaxed from parallel spins. With the two compared states relaxed and with the full k-points, this state lies 8.8 meV per Cr below parallel spins. The list leaves out further states, from +8.3 up."]}}